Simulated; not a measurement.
{"title": "Selective deposition: Ru(EtCp)₂ [bis(ethylcyclopentadienyl)ruthenium] on a layer of the inhibitor BuCCH [1-hexyne] on bare Cu(111)", "layer": {"each_molecule_binds_by": "BuCCH → C₆H₉* + ½ H₂", "molecules_in_the_full_cell": 9, "molecules_per_nm2": 6.1, "note": "The layer is taken as given here, whether or not it would form and last at a process's temperature."}, "notation": "A star marks what is bound to the surface, and an inhibitor's group is written as its formula in square brackets.", "series": [{"series": "Selective deposition: Ru(EtCp)₂ [bis(ethylcyclopentadienyl)ruthenium] on a layer of BuCCH [1-hexyne] on each surface", "what_changes": "the surface"}, {"series": "Selective deposition: each precursor on a layer of BuCCH [1-hexyne] on bare Cu(111)", "what_changes": "the precursor"}, {"series": "Selective deposition: Ru(EtCp)₂ [bis(ethylcyclopentadienyl)ruthenium] on a layer of each inhibitor on bare Cu(111)", "what_changes": "the inhibitor"}], "method": {"slab": "The slab was cut from the bulk crystal, with 4 atomic layers. The lowest 2 are held at the bulk's places. Its pattern was then repeated in a wider cell. Learned potentials proposed the layer's packing. For this record DFT relaxed all but the 54 held atoms of the slab's 243 (Cu₁₀₈C₅₄H₈₁), in a periodic cell of 13.08 by 13.08 Å at 120° (1.48 nm²) that is 35 Å high. Those atoms and that height are the full layer's.", "dft": "Plane-wave PAW DFT, with a cutoff of 510 eV (around which the plane waves fade out), a 2×2 mesh of k-points shifted from Γ by 0.5 and 0.5 of a step, Gaussian smearing of 0.2 eV and a dipole correction. Each gas is one molecule in a box, at the same cutoff. Structures were converged on r²SCAN+rVV10's own forces, to 0.05 eV/Å, or at worst 0.1, unless a doubt says otherwise, by our optimiser, in which a learned potential only chooses the next point. Each energy is then a single point with a search for lower electronic states, magnetic ones included. The values in optB88-vdW and rev-vdW-DF2 are such single points on r²SCAN+rVV10's structures, and not those methods' own minima or saddles.", "search": "The structures were proposed by the potential PET-MAD (PET-MAD-S 1.6, learned from r²SCAN without spin), with D3(BJ) added. For binding, the whole precursor was dropped on the layer from up to 40 starts, and the lowest were briefly annealed with the layer. A reaction's own start counts as bound too, unless the potential's way in to it has a hump that would hinder it. A lower start behind such a hump is noted, or listed as a reaction if it binds by over 1.8 eV. Each search's energies count from the lowest, in DFT, of a few forms of the layer alone, among them any lower one that it had itself made. These reactions were searched, unless a note says otherwise: up to three sorts with the face itself, at the roomiest places that the layer leaves, and the likeliest of a few sorts of attack on the inhibitor. For each, the precursor was lowered into the layer from up to 40 starts, held with its bonds half made, and annealed. The lowest structures were climbed to saddles, or scanned along those bonds. Where the top was low, the precursor was also drawn back out by stages, to look for a higher point on its way in. DFT then converged the best path's top and its products, but didn't follow the path between them. A saddle has a negative curvature in DFT along the reacting bonds, and may have soft unstable motions besides. Where none was reached, the top is a structure that springs held, without the springs' energy, which can lie above or below the true saddle. Where the way in has a top too, the values are for the one whose free energy at 500 K is estimated to be higher, and each rate takes whichever is higher by its own method and temperature. A second learned potential also annealed some of the best structures, and its structure is used where DFT found that clearly lower. A lower pose or path, or another reaction altogether, may exist.", "states": "All of these are r²SCAN+rVV10's, unless a key names another method. An atom's number is its place in the cell, and a bonded neighbour is any atom within about 1.3 times the sum of the covalent radii, which at a saddle can be a mere contact. Energies count from the surface before the step, with any arriving gas far away. The dipole is the whole cell's, and is positive where its positive end is on top. The room above a site is the mean distance to the inhibitors' nearest heavy atom from points 1.5, 3 and 4.5 Å above it, each counted up to 6 Å. Positions are those of the precursor and the atoms that hold it, with the vacuum along +z.", "rates": "Rates are by transition-state theory, from each named method's energies on r²SCAN+rVV10's structures, with a value for each temperature. The spread is the range of the methods' logarithms. rev-vdW-DF2 and optB88-vdW are close kin, so their agreement shows little. Gases are ideal, with their translation, rigid rotation, symmetry number and spin. Estimated vibrations come from a rule of ours, which turns a gas's rigid motions into soft vibrations and is fitted to calculated ones, so their prefactors are only typical ones. On 919 calculated states, most of them outside that fit, it misses the free energy's thermal part by 12% on average (about 13-fold in a rate at 280 °C), and by far more with bulky ligands, so it's shifted to match a like calculated state where there is one. For a bulky precursor that is bonded or reacting on an insulator's layer, that shift instead comes from fits of ours to how tightly its structure is held, made on about 4,000 calculated states. With each face left out in turn, they miss those states' thermal part by 5% on average (about threefold in a rate at 250 °C). They're less sure in the most crowded states, and at a top that is no saddle. On a conductor's layer the same fits are used, and are less sure, since they were made on insulators. They're corrected there by half of their mean miss on the clean face, for that precursor or else for others. Every site is taken to cover 0.2 nm², to match the calculated one, to ignore its neighbours and to trap each molecule that strikes it while it's empty. Desorption follows from that by detailed balance. “At once” marks a constant over kT/h, about 10¹³ s⁻¹, where this theory fails and no spread is given. A reaction's rate is how fast an unreacted site is converted for good, if that were its only reaction. A product can fall back until its by-product leaves, or until a further step uses it up, which is assumed to take a second. Only the time that a site spends unreacted is counted, so a rate can exceed that step's. An H atom that splits off an arriving molecule on a metal is assumed not to return. The rate includes the wait for a molecule, so it can't exceed the collisions, and methods that all reach that limit may still differ on the barrier. Tunnelling, other conformers and a weakly bound molecule's free gliding are left out, so the spread isn't the whole error. These are single steps on an ideal face, and not rates of growth."}, "known_errors": ["This method's transition states missed our check against measurements: r²SCAN+rVV10 put 18 of 19, mostly of small molecules on silicon and metals, lower against the gas than experiments do, and was off by 0.38 eV on average (76% of their mean size, or 3.7 decades in a rate at 250 °C), and rev-vdW-DF2 by 0.30 eV (59%). A second check judged r²SCAN+rVV10's mean errors by pass marks that we fixed beforehand. Its measurements are mostly of small molecules, and its desorptions mostly of weakly bound ones, near 200 K. The 55 free-energy barriers to desorption from metals were 22% off, mostly too high, which passes, but is no better than guessing one value for all (rev-vdW-DF2 was 30% off, mostly too low, and misses). Without Au and Ag r²SCAN+rVV10's error is 32%, which would miss. The 31 on bare oxides and graphite were 18% off, which passes (rev-vdW-DF2 was 29% off, and misses). The 20 prefactors of desorption were 1.5 decades off, mostly too high, which only just passes, but is no better than guessing one value for all. The 16 free-energy barriers to a first reaction on metals were 26% off, mostly too low, which misses (rev-vdW-DF2 was 26% off, mostly too low, and misses). The 14 free-energy barriers to a layer's decomposition on metals were 51% off, mostly too high, which misses, and is no better than guessing one value for all (rev-vdW-DF2 was 50% off, and misses). The worst was four times too high, in a perfect layer that left its fragments no free site, and 3 more layers gave no value. The 10 chances that a precursor reacts at a collision were 4.2 decades off, too high in 8, which misses, and is no better than guessing one value for all (rev-vdW-DF2 was 4.0 decades off, too high in 8, and misses). About half of those references are our estimates from the dose that saturates a face, whereas the calculation is for its best site. The 12 chances that H₂ or CH₄ reacts at a collision with a metal were 1.6 decades off, too high in 12, which passes (rev-vdW-DF2 was 1.0 decades off, too high in 10, and passes). The 43 full layers' densities were 27% off, which misses. On metals the outcome was right for 42 of 43 molecules that react on heating, and 18 of 27 that leave whole, which misses. Another 5 of its slowest cases hadn't ended. No rate was checked for a precursor of Mo, Ru or Hf, on a native oxide, or for any precursor on a layer.", "The layer is one packing in a small periodic cell, on an ideal slab, and a missing molecule repeats in every cell. A real layer has a range of gaps, and boundaries and dirt, and can spread aside to make room. A co-reactant can also change it, as by hydrolysing a silane's remaining ligands. So these numbers don't say whether a real film grows. No barrier in a layer has been checked against a measurement.", "Forty cases on layers were searched again, from another seed and with twice the effort. In r²SCAN+rVV10, 76 bound states moved by 0.06 eV on average (5% of the binding), and three were lower by 0.2 to 0.9 eV. 126 reactions' tops moved by 0.15 eV (13% of their mean distance from the gas's level): 12 were lower by 0.2 to 1.3 eV, and 14 higher by 0.2 to 1.0. So the fastest rate at 250 °C moved over a hundredfold on 17 of 75 faces. Both searches share their potentials and their rules for sites, and can miss the same path.", "Outside the rates, energies are electronic ones, extrapolated to no smearing, with no zero-point, thermal or entropy terms and no spin–orbit coupling. They hold for this slab and coverage, and the slab's size wasn't varied for this case.", "These are calculated steps on ideal slabs, and no forecast of whether or where a film grows, even where the methods agree. A rule that we built on such steps called 22 of 50 published cases of selective deposition rightly (44%), where always saying “no selectivity” gets 25."], "on_the_full_layer": {"the_layer_alone": {"room_above_the_roomiest_site_Å": 1.5, "work_function_eV": 2.5, "dipole_e_Å": 2.0}, "binding": {"value": {"quantity": "adsorption energy of the whole precursor, which is negative where it binds", "eV": {"r²SCAN+rVV10": -0.41, "optB88-vdW": -0.57, "rev-vdW-DF2": -0.36}, "agreement": "The slab's 3 methods with dispersion agree on the sign, and span 0.21 eV, or 51% of r²SCAN+rVV10's value."}, "held_by": "no bond or hydrogen bond, going by distances", "shortest_distances_Å": {"its C to an inhibitor's H": 2.65}, "height_of_its_Ru_above_the_undisturbed_layer's_highest_heavy_atom_Å": 4.7, "bader_charge_of_the_bound_molecule_e": 0.0}, "reactions": [{"sort": "scission of its Ru–EtCp bond", "equation": "Ru(EtCp)₂ → Ru(EtCp)* + EtCp*"}, {"sort": "scission of one of its C–H bonds", "equation": "Ru(EtCp)₂ → C₁₄H₁₇Ru* + H*, by C–H scission"}], "not_searched": ["No attack on the inhibitor was searched, since none of the usual sorts suits it and this precursor."], "rates": {"celsius": [150, 250, 350], "gas_pressure_Pa": 10, "log10_collisions_with_a_site_per_second": [4.2, 4.1, 4.1], "the_whole_molecule": {"vibrations": "estimated", "entropy_of_adsorption_J_per_mol_K_at_250_C_and_1_bar": -198, "desorption": {"log10_rate_constant_per_second": {"r²SCAN+rVV10": ["at once", "at once", "at once"], "rev-vdW-DF2": ["at once", "at once", "at once"], "optB88-vdW": [12.8, "at once", "at once"]}}, "log10_share_of_sites_taken_if_it_did_not_react": {"r²SCAN+rVV10": [-10.5, -11.2, -11.7], "rev-vdW-DF2": [-11.1, -11.7, -12.1], "optB88-vdW": [-8.6, -9.7, -10.5], "spread": [2.5, 2.0, 1.6]}}, "reactions": [{"equation": "Ru(EtCp)₂ → Ru(EtCp)* + EtCp*"}, {"equation": "Ru(EtCp)₂ → C₁₄H₁₇Ru* + H*, by C–H scission"}]}}, "on_the_layer_with_one_molecule_missing": {"the_layer_alone": {"room_above_the_roomiest_site_Å": 3.1, "work_function_eV": 2.61, "dipole_e_Å": 1.92}, "binding": {"value": {"quantity": "adsorption energy of the whole precursor, which is negative where it binds", "eV": {"r²SCAN+rVV10": -0.74, "optB88-vdW": -1.0, "rev-vdW-DF2": -0.63}, "agreement": "The slab's 3 methods with dispersion agree on the sign, and span 0.37 eV, or 50% of r²SCAN+rVV10's value."}, "held_by": "no bond or hydrogen bond, going by distances", "shortest_distances_Å": {"its H to an inhibitor's H": 1.93}, "height_of_its_Ru_above_the_undisturbed_layer's_highest_heavy_atom_Å": 1.9, "bader_charge_of_the_bound_molecule_e": 0.01}, "reactions": [{"sort": "scission of its Ru–EtCp bond", "equation": "Ru(EtCp)₂ → Ru(EtCp)* + EtCp*", "outcome": "Its products didn't keep their bonds as DFT relaxed them."}, {"sort": "scission of one of its C–H bonds", "equation": "Ru(EtCp)₂ → C₁₄H₁₇Ru* + H*, by C–H scission"}], "not_searched": ["No attack on the inhibitor was searched, since none of the usual sorts suits it and this precursor."], "rates": {"celsius": [150, 250, 350], "gas_pressure_Pa": 10, "log10_collisions_with_a_site_per_second": [4.2, 4.1, 4.1], "the_whole_molecule": {"vibrations": "estimated", "entropy_of_adsorption_J_per_mol_K_at_250_C_and_1_bar": -198, "desorption": {"log10_prefactor_per_second_at_250_C": 18.2, "arrhenius_activation_energy_eV_at_250_C": {"r²SCAN+rVV10": 0.62, "optB88-vdW": 0.89}, "log10_rate_constant_per_second": {"r²SCAN+rVV10": [10.8, 12.2, "at once"], "rev-vdW-DF2": [12.1, "at once", "at once"], "optB88-vdW": [7.6, 9.7, 11.0], "spread": [4.5, null, null]}}, "log10_share_of_sites_taken_if_it_did_not_react": {"r²SCAN+rVV10": [-6.6, -8.1, -9.1], "rev-vdW-DF2": [-7.9, -9.2, -10.0], "optB88-vdW": [-3.5, -5.6, -7.0], "spread": [4.4, 3.6, 3.0]}}, "reactions": [{"equation": "Ru(EtCp)₂ → C₁₄H₁₇Ru* + H*, by C–H scission"}]}}, "run_times": ["annealing of the layer with the learned potential PET-MAD and D3(BJ), 2 runs (228 to 243 atoms): 704 to 2,536 s each on 16 vCPUs (AMD EPYC).", "search for the precursor's poses on the layer with the learned potential PET-MAD and D3(BJ), 2 runs (261 to 276 atoms): 2,212 to 3,532 s each on 16 vCPUs (AMD EPYC).", "search for the precursor's reaction in the layer with the learned potential PET-MAD and D3(BJ), 4 runs (261 to 276 atoms): 6,471 to 9,225 s each on 16 vCPUs (AMD EPYC).", "r²SCAN+rVV10 relaxation of a molecule in the DFT code, with the learned potential PET-MAD choosing the steps (33 atoms): 253 s on 16 vCPUs (AMD EPYC).", "r²SCAN+rVV10 single point of a molecule in the DFT code, with a search for lower electronic states (33 atoms): 33 s on 16 vCPUs (AMD EPYC).", "r²SCAN+rVV10 relaxation, with the learned potential PET-MAD choosing the steps, 2 runs (276 atoms): 170 to 497 s each on 32 vCPUs (AMD EPYC, Intel Xeon).", "anneals by molecular dynamics, and relaxations with a learned potential, and not DFT, 4 runs (261 to 276 atoms): 176 to 203 s each on one shared H100.", "r²SCAN+rVV10 single point, with a search for lower electronic states, 4 runs (243 to 276 atoms): 771 to 3,200 s each on 32 vCPUs (AMD EPYC, Intel Xeon).", "r²SCAN+rVV10 relaxation, with the learned potential PET-MAD choosing the steps, 9 runs (228 to 261 atoms): 243 to 2,383 s each on 16 vCPUs (AMD EPYC, Intel Xeon).", "r²SCAN+rVV10 held relaxation, with the learned potential PET-MAD choosing the steps, 2 runs (276 atoms): 649 to 970 s each on 32 vCPUs (AMD EPYC).", "rev-vdW-DF2 single point, with a search for lower electronic states, 4 runs (243 to 276 atoms): 587 to 1,524 s each on 32 vCPUs (AMD EPYC, Intel Xeon).", "optB88-vdW single point, with a search for lower electronic states, 4 runs (243 to 276 atoms): 851 to 3,031 s each on 32 vCPUs (AMD EPYC, Intel Xeon).", "rev-vdW-DF2 single point of a molecule in the DFT code, with a search for lower electronic states (33 atoms): 31 s on 16 vCPUs (Intel Xeon).", "optB88-vdW single point of a molecule in the DFT code, with a search for lower electronic states (33 atoms): 23 s on 16 vCPUs (AMD EPYC).", "r²SCAN+rVV10 single point, with a search for lower electronic states, 4 runs (228 to 261 atoms): 1,702 to 4,456 s each on 16 vCPUs (AMD EPYC, Intel Xeon).", "r²SCAN+rVV10 search for a saddle in the DFT code, with the learned potential PET-MAD choosing the steps, 2 runs (261 atoms): 750 to 1,474 s each on 16 vCPUs (AMD EPYC, Intel Xeon).", "rev-vdW-DF2 single point, with a search for lower electronic states, 4 runs (228 to 261 atoms): 2,688 to 5,857 s each on 16 vCPUs (Intel Xeon).", "optB88-vdW single point, with a search for lower electronic states, 4 runs (228 to 261 atoms): 3,132 to 4,077 s each on 16 vCPUs (Intel Xeon)."]}